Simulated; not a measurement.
{"material": "amorphous SiO₂/largely crystalline HfO₂ with an oxide layer of 75% Ge and 25% Sr", "family": "dipole layers between amorphous silica and largely crystalline hafnia", "design": {"dopant": "Ge", "codopant": "Sr", "share": 25}, "added_cations_1e14_per_cm2": {"Ge": 5.44, "Sr": 1.81}, "method": "Learned potentials made this structure. NEP89 quenched the two films, and PET-MAD relaxed them, and then, with every mass set to 25 u, melted the middle of the stack at 5000 K, held it at 3200 K for 4.5 ps, cooled it to 1400 K in 9 ps and then to 100 K, and relaxed it. r²SCAN at 500 eV (PAW, Γ point, dipole correction) then relaxed it for up to 12 steps, towards 0.12 eV/Å. Atoms tagged 0 stayed where the potentials put them, and those tagged 2 moved as one body. The undoped stacks' and crystalline oxides' values were calculated beforehand in the DFT code, with the same PAW files. A threshold shift is the vacuum step of a blank, which is the same stack with a layer of HfO₂, less this stack's.", "check_against_measurements": "This method missed its check: for six elements, differences between mean shifts were 0.32 V off, where 0.25 was allowed and predicting no change gives 0.44. That supports a large change's direction, and not its size. The other quantities are unchecked. No measured shift was compared for Ge. Measured with Sr alone, in other stacks: the most negative of five caps of unknown dose (Kirsch et al., Applied Physics Letters, 2008), whose shifts were 0.25 to 0.6 V in size (Sivasubramani et al., VLSI Symposium 2007).", "limits": "There is no silicon channel, gate metal or fixed charge, and the layer was put at the interface by hand. The potentials have no explicit long-range electrostatics. PET-MAD's energies favour large dipoles more than r²SCAN's do, so it probably exaggerates differences between layers. The slab's free faces can set its gap. The melt's height is fixed by an assumed volume for each oxide, which the added thickness mostly repeats.", "note": "This is one small glass. Its step scatters from glass to glass by 0.6 to 1.2 V, depending on the layer, so only the mean of many is a prediction. A state's shares are as the DFT code divides it among the atoms, and another division would give other shares.", "zero_of_the_shifts": "The blank only adds HfO₂ to HfO₂, which should shift nothing, yet its vacuum step lies 0.26 ± 0.05 V from that of the stack with no layer, for an unknown cause. So the zero of these shifts is unsure by about that much, and those from the blank were mostly more negative than the measured ones.", "threshold_shift_of_all_cells_V": {"mean": -0.5, "standard_error": 0.07, "cells": 128, "mean_from_the_stack_with_no_layer": -0.235}, "r2SCAN": {"vacuum_step_hafnia_less_silica_eV": -1.205, "slab_gap_eV": 3.982, "highest_filled_state_shares": {"O": 0.94, "Si": 0.0, "Hf": 0.03, "Ge": 0.02, "Sr": 0.01}, "lowest_empty_state_shares": {"O": 0.44, "Si": 0.0, "Hf": 0.51, "Ge": 0.05, "Sr": 0.0}, "threshold_shift_V": -0.085, "largest_force_left_eV_per_angstrom": 0.094, "dopants": {"Ge": {"effective_coordination_number": 4.03, "oxygen_bond_angstrom": 1.761, "share_of_its_oxygens_on_Si": 0.29, "share_of_its_oxygens_on_Hf": 0.48}, "Sr": {"effective_coordination_number": 5.32, "oxygen_bond_angstrom": 2.539, "share_of_its_oxygens_on_Si": 0.58, "share_of_its_oxygens_on_Hf": 0.42}}, "Si_O_Si_bridges": 44, "oxygens_on_one_Si": 8, "O_O_bonds": 0}, "structure_from_the_learned_potentials": {"cell_angstrom": [10.5, 10.5, 29.0], "elements": "O Si O Si O O O Si Si Si Si O O O O O O O Si O O O O O O O O Si Si O O O Si Si Si Si O O O O O Si O Si Si O O Si O O O Si Si Si O O Si O O O O O O O O O O Si Si O O Si O O O Hf Hf O O O O Hf Hf O O Hf O O O Hf Hf O Hf O O O O O O Hf Hf Hf O Hf Hf O O O O O O O O O Hf Hf Hf O O O O Hf Hf O O O Hf O O Hf O Hf Hf O Hf O O O O Hf O O O O O Ge O O O O Sr O Ge Ge O O O O O Sr Ge O O O Ge Ge", "tags": "0001110010001000011100110010001011000011000011100001111111001111101111101221112211222212211111211122221112111111111222212222221111212121221222221111111111111111111111", "positions_angstrom": [[5.39, 8.342, 5.767], [2.246, 3.444, 5.85], [2.34, 6.485, 7.835], [2.49, 8.761, 11.252], [9.105, 5.067, 10.598], [6.233, 9.555, 12.588], [1.194, 2.421, 5.133], [0.856, 8.887, 6.349], [8.955, 4.029, 9.36], [4.861, 2.137, 6.465], [2.404, 6.354, 6.206], [0.125, 1.775, 7.458], [9.671, 9.451, 10.347], [1.341, 10.381, 5.912], [5.27, 7.155, 8.082], [6.27, 3.005, 6.477], [5.158, 4.375, 8.325], [3.555, 3.633, 10.224], [1.899, 0.953, 10.902], [5.819, 6.994, 12.76], [3.773, 2.955, 5.558], [7.704, 4.504, 8.361], [7.464, 2.23, 12.207], [3.866, 5.564, 12.035], [3.962, 6.274, 5.837], [1.108, 8.76, 7.946], [2.563, 7.625, 10.111], [6.443, 4.4, 7.33], [5.823, 9.786, 6.38], [7.312, 9.922, 5.791], [7.434, 0.303, 10.263], [1.628, 7.661, 5.61], [5.109, 5.552, 13.128], [3.362, 2.098, 13.281], [0.986, 2.712, 8.438], [5.941, 8.342, 8.938], [6.418, 5.698, 6.338], [5.719, 9.681, 8.009], [2.455, 10.066, 10.304], [1.082, 8.782, 12.106], [4.353, 1.982, 8.016], [0.433, 1.247, 5.954], [5.031, 0.62, 5.907], [8.786, 10.09, 6.344], [10.276, 9.783, 11.828], [5.304, 8.344, 10.413], [3.692, 8.586, 12.338], [1.553, 7.498, 8.848], [9.752, 8.802, 6.081], [9.444, 0.815, 5.492], [1.853, 4.984, 5.515], [2.883, 4.398, 11.477], [0.02, 5.888, 10.899], [5.306, 8.367, 12.035], [0.502, 0.753, 11.715], [2.672, 3.534, 12.874], [7.281, 1.878, 10.644], [2.582, 1.379, 14.504], [0.121, 3.906, 9.085], [8.699, 10.322, 7.96], [7.554, 8.338, 9.201], [8.518, 2.559, 9.84], [6.214, 4.404, 12.989], [0.253, 6.805, 9.562], [1.646, 1.922, 9.661], [2.088, 3.343, 7.449], [1.432, 5.02, 11.158], [8.362, 9.745, 9.436], [4.694, 3.084, 9.195], [3.122, 1.302, 11.896], [5.866, 2.45, 10.106], [5.295, 6.881, 6.48], [4.578, 10.174, 15.924], [7.735, 0.597, 23.863], [7.407, 9.347, 22.05], [5.161, 6.017, 19.611], [8.363, 7.696, 16.44], [1.919, 9.276, 15.389], [10.176, 0.602, 23.812], [4.878, 9.353, 21.853], [1.893, 3.68, 17.087], [9.354, 6.102, 19.689], [1.045, 4.097, 22.338], [2.484, 4.096, 23.865], [4.925, 7.601, 23.812], [8.881, 5.847, 23.438], [3.493, 7.312, 20.197], [7.735, 4.097, 23.867], [2.158, 2.347, 22.051], [7.467, 4.425, 16.905], [7.234, 9.409, 19.644], [0.504, 2.086, 18.858], [4.09, 5.814, 16.56], [3.656, 2.355, 18.922], [2.485, 0.596, 23.864], [2.251, 6.487, 16.243], [8.867, 0.268, 19.56], [8.157, 6.197, 18.104], [7.407, 2.348, 22.051], [3.63, 5.846, 23.44], [3.63, 9.345, 23.438], [6.295, 4.098, 22.34], [2.24, 0.795, 17.22], [1.95, 5.948, 19.624], [10.387, 9.368, 19.54], [2.157, 9.347, 22.05], [0.399, 5.874, 18.136], [8.737, 8.097, 19.982], [4.839, 7.511, 17.156], [1.225, 4.326, 20.274], [6.275, 0.635, 20.266], [5.872, 4.235, 20.254], [10.085, 7.415, 15.488], [4.63, 9.809, 18.776], [5.504, 2.386, 19.594], [1.044, 0.597, 22.339], [8.881, 2.347, 23.44], [10.176, 4.102, 23.809], [10.13, 2.354, 21.854], [0.68, 7.462, 20.252], [7.736, 7.597, 23.864], [1.045, 7.597, 22.336], [8.88, 9.347, 23.439], [2.485, 7.595, 23.863], [10.129, 9.356, 21.853], [10.128, 5.856, 21.853], [3.092, 9.258, 19.913], [3.504, 5.392, 18.554], [0.042, 4.749, 15.181], [1.057, 8.058, 16.668], [2.157, 5.845, 22.05], [9.122, 2.496, 19.288], [6.294, 7.597, 22.339], [1.452, 0.035, 20.182], [6.294, 0.596, 22.338], [4.89, 2.176, 13.706], [7.408, 5.846, 22.052], [10.176, 7.602, 23.809], [6.213, 7.636, 20.163], [3.63, 2.346, 23.44], [4.88, 2.353, 21.856], [4.925, 4.101, 23.811], [4.926, 0.598, 23.811], [4.878, 5.856, 21.855], [7.16, 2.592, 18.44], [0.328, 4.493, 16.836], [4.404, 5.585, 14.606], [5.685, 4.962, 17.654], [1.925, 8.666, 18.427], [7.222, 3.417, 15.185], [1.516, 6.242, 13.867], [9.125, 9.759, 12.938], [6.608, 2.531, 13.767], [5.213, 9.21, 17.23], [7.227, 0.957, 14.452], [9.374, 3.639, 17.466], [8.816, 4.249, 20.084], [9.868, 8.756, 17.67], [7.59, 6.014, 15.683], [8.498, 5.33, 13.589], [7.534, 9.922, 13.733], [6.949, 9.14, 17.639], [7.532, 8.745, 14.994], [10.207, 6.479, 12.337], [2.073, 2.266, 18.158], [2.871, 0.179, 15.728]]}, "structure_after_r2SCAN": {"cell_angstrom": [10.5, 10.5, 29.0], "elements": "O Si O Si O O O Si Si Si Si O O O O O O O Si O O O O O O O O Si Si O O O Si Si Si Si O O O O O Si O Si Si O O Si O O O Si Si Si O O Si O O O O O O O O O O Si Si O O Si O O O Hf Hf O O O O Hf Hf O O Hf O O O Hf Hf O Hf O O O O O O Hf Hf Hf O Hf Hf O O O O O O O O O Hf Hf Hf O O O O Hf Hf O O O Hf O O Hf O Hf Hf O Hf O O O O Hf O O O O O Ge O O O O Sr O Ge Ge O O O O O Sr Ge O O O Ge Ge", "tags": "0001110010001000011100110010001011000011000011100001111111001111101111101221112211222212211111211122221112111111111222212222221111212121221222221111111111111111111111", "positions_angstrom": [[5.39, 8.342, 5.767], [2.246, 3.444, 5.85], [2.34, 6.485, 7.835], [2.452, 8.818, 11.265], [9.086, 5.069, 10.57], [6.143, 9.722, 12.482], [1.194, 2.421, 5.133], [0.856, 8.887, 6.349], [8.956, 4.02, 9.341], [4.861, 2.137, 6.465], [2.404, 6.354, 6.206], [0.125, 1.775, 7.458], [9.665, 9.472, 10.342], [1.341, 10.381, 5.912], [5.27, 7.155, 8.082], [6.27, 3.005, 6.477], [5.158, 4.375, 8.325], [3.502, 3.659, 10.148], [1.877, 1.002, 10.914], [5.837, 7.106, 12.661], [3.773, 2.955, 5.558], [7.704, 4.504, 8.361], [7.455, 2.299, 12.151], [3.906, 5.692, 11.805], [3.962, 6.274, 5.837], [1.108, 8.76, 7.946], [2.495, 7.66, 10.145], [6.443, 4.4, 7.33], [5.823, 9.786, 6.38], [7.312, 9.922, 5.791], [7.42, 0.321, 10.24], [1.628, 7.661, 5.61], [5.092, 5.669, 12.96], [3.318, 2.297, 13.225], [0.986, 2.712, 8.438], [5.941, 8.342, 8.938], [6.418, 5.698, 6.338], [5.719, 9.681, 8.009], [2.456, 10.119, 10.326], [1.053, 8.858, 12.124], [4.353, 1.982, 8.016], [0.433, 1.247, 5.954], [5.031, 0.62, 5.907], [8.786, 10.09, 6.344], [10.236, 9.842, 11.826], [5.233, 8.42, 10.369], [3.656, 8.627, 12.339], [1.553, 7.498, 8.848], [9.752, 8.802, 6.081], [9.444, 0.815, 5.492], [1.853, 4.984, 5.515], [2.877, 4.529, 11.351], [-0.027, 5.948, 10.808], [5.267, 8.476, 11.986], [0.471, 0.805, 11.703], [2.673, 3.726, 12.77], [7.266, 1.895, 10.607], [2.471, 1.721, 14.466], [0.121, 3.906, 9.085], [8.699, 10.322, 7.96], [7.546, 8.341, 9.23], [8.514, 2.553, 9.803], [6.171, 4.499, 12.828], [0.203, 6.811, 9.449], [1.644, 1.932, 9.65], [2.088, 3.343, 7.449], [1.41, 5.135, 11.076], [8.354, 9.756, 9.436], [4.677, 3.09, 9.182], [3.078, 1.412, 11.899], [5.839, 2.461, 10.1], [5.295, 6.881, 6.48], [4.465, 10.472, 15.714], [7.591, 0.929, 23.583], [7.263, 9.679, 21.77], [5.053, 6.34, 19.347], [8.271, 7.893, 16.241], [1.816, 9.552, 15.167], [10.032, 0.934, 23.532], [4.735, 9.685, 21.574], [1.791, 3.936, 16.885], [9.24, 6.404, 19.455], [0.901, 4.429, 22.059], [2.34, 4.428, 23.585], [4.782, 7.934, 23.532], [8.737, 6.179, 23.159], [3.38, 7.636, 19.934], [7.591, 4.429, 23.587], [2.014, 2.679, 21.771], [7.364, 4.644, 16.738], [7.107, 9.73, 19.395], [0.386, 2.385, 18.686], [4.0, 6.064, 16.329], [3.526, 2.637, 18.709], [2.341, 0.928, 23.585], [2.172, 6.754, 16.0], [8.745, 0.577, 19.301], [7.988, 6.463, 17.917], [7.263, 2.68, 21.772], [3.486, 6.178, 23.16], [3.487, 9.677, 23.159], [6.151, 4.43, 22.06], [2.089, 1.009, 17.096], [1.831, 6.293, 19.347], [10.263, 9.68, 19.259], [2.013, 9.679, 21.77], [0.281, 6.203, 17.848], [8.618, 8.414, 19.71], [4.773, 7.771, 16.865], [1.047, 4.686, 19.988], [6.142, 0.969, 19.992], [5.746, 4.556, 19.995], [9.974, 7.652, 15.248], [4.549, 10.055, 18.516], [5.384, 2.715, 19.33], [0.9, 0.929, 22.059], [8.737, 2.68, 23.16], [10.032, 4.434, 23.529], [9.986, 2.686, 21.575], [0.548, 7.784, 19.984], [7.592, 7.929, 23.584], [0.901, 7.929, 22.057], [8.736, 9.679, 23.159], [2.341, 7.928, 23.583], [9.985, 9.688, 21.573], [9.985, 6.188, 21.574], [2.979, 9.569, 19.639], [3.389, 5.711, 18.309], [-0.01, 4.959, 14.949], [0.94, 8.308, 16.418], [2.013, 6.178, 21.77], [9.024, 2.802, 19.115], [6.151, 7.929, 22.059], [1.331, 0.344, 19.903], [6.15, 0.928, 22.058], [4.842, 2.328, 13.652], [7.264, 6.178, 21.773], [10.032, 7.934, 23.53], [6.095, 7.953, 19.904], [3.486, 2.678, 23.161], [4.736, 2.685, 21.576], [4.781, 4.433, 23.532], [4.782, 0.931, 23.531], [4.735, 6.188, 21.575], [7.071, 2.903, 18.224], [0.24, 4.762, 16.62], [4.314, 5.716, 14.392], [5.559, 5.208, 17.414], [1.825, 8.924, 18.165], [7.173, 3.582, 15.05], [1.495, 6.408, 13.673], [9.057, 9.864, 12.905], [6.562, 2.66, 13.674], [5.144, 9.47, 16.967], [7.158, 1.095, 14.385], [9.295, 3.934, 17.275], [8.668, 4.568, 19.864], [9.757, 9.026, 17.407], [7.573, 6.18, 15.477], [8.463, 5.429, 13.42], [7.44, 10.08, 13.631], [6.867, 9.421, 17.397], [7.31, 8.867, 14.837], [10.152, 6.627, 12.196], [1.942, 2.528, 17.963], [2.747, 0.438, 15.598]]}, "run_times": ["melt and quench of 2 cells with the learned potential PET-MAD, 64 runs (166 atoms): 2,012 to 7,295 s each on 4 vCPUs (AMD EPYC, Intel Xeon).", "r²SCAN relaxation, 128 runs (166 atoms): 103 to 1,021 s each on 16 vCPUs (AMD EPYC, Intel Xeon).", "HSE06 single point, 4 runs (166 atoms): 735 to 802 s each on 16 vCPUs (AMD EPYC, Intel Xeon)."]}